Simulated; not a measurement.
{"formula": "TiFeRhGa", "space_group": "F-43m", "property": "magnetic moments under pressure", "method": {"name": "r²SCAN, from cells of slightly less and more volume with the shape and atoms relaxed, at 0 K", "program": "dft", "known_error": "In our tests of r²SCAN on three strongly magnetic metals, the net moment's fall with pressure was within 12% of the measured one in two of them, but three times too small in YFe₂, and in 29 crystals whose d ln m/d ln V was 1 or more, another meta-GGA found no magnetic order in half, and typically differed by a factor of two in the rest."}, "notes": ["The remaining notes are on the crystal's structure and ground state.", "r²SCAN puts the magnetic metals Cr, Fe and Co too low in energy beside many of their compounds, so one that has been made can seem unstable, most of all where that element is among its competing phases.", "r²SCAN can give a metal moments that are too large, or that the real one lacks, and can choose the wrong order."], "structure": {"cell": {"a": 5.943}, "sites": [["Ti", "4a", 0, 0, 0], ["Fe", "4c", 0.25, 0.25, 0.25], ["Rh", "4d", 0.75, 0.75, 0.75], ["Ga", "4b", 0.5, 0.5, 0.5]], "relaxed_in": "r²SCAN", "starting_structure": "a calculated one from the Open Quantum Materials Database"}, "values": {"log_moment_slope_with_log_volume": 9.04, "hydrostatic_bulk_modulus_GPa": 182}, "ground_state": {"method": "r²SCAN", "program": "dft", "energy_above_hull_meV_per_atom": 26, "magnetic_order": "antiferromagnetic"}, "notes_on_the_results": {"notes": ["With 2% less and more volume (steps of 0.02 in ln V), and the shape and atoms relaxed, in the same magnetic order, the pressure changes by +3.84 and −3.46 GPa, which is a bulk modulus of 182 GPa.", "The integral of the spin density's size, which is 0.31 μB per atom, changes by −18.84% when squeezed and by +17.33% when stretched, so d ln m/d ln V is 9.04."]}, "run_times": {"this_property": ["r²SCAN relaxation in a fixed cell, 5 runs (8 atoms, 864 k-points, spin-polarised): from 29 s (2 steps) to 47 s (4 steps) on 16 vCPUs (AMD EPYC), summing to 3.0 min."]}}